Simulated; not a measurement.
{"formula": "Au2Si", "space_group": "Fm-3m", "property": "band gap", "method": {"name": "HSE06, without phonons or spin–orbit coupling", "program": "dft", "known_error": "In our tests HSE06 closed several narrow gaps, of up to 0.3 eV, and an optical one of 0.75 eV. A zero can also be false where the real crystal has a lower symmetry."}, "values": {"band_gap_eV": 0.0, "band_gap_with_spin_orbit_eV": null}, "structure": {"cell": {"a": 5.986}, "sites": [["Au", "8c", 0.25, 0.25, 0.25], ["Si", "4a", 0, 0, 0]], "relaxed_in": "r²SCAN", "starting_structure": "a calculated one, made by putting other elements into a structure from the Materials Project or the Crystallography Open Database and relaxing it with the learned potential PET-OMat"}, "ground_state": {"method": "r²SCAN", "program": "dft", "energy_above_hull_meV_per_atom": 63, "band_gap_eV": 0.0, "band_gap_with_spin_orbit_eV": 0.0, "magnetic_order": "none"}, "notes_on_the_results": {"notes": ["HSE06 with spin–orbit coupling wasn't run, since so plain a metal would have no gap with it either.", "The remaining notes are on the crystal's structure and ground state.", "Another structure of this formula, one from OQMD in space group Pna2_1, lies 47 meV per atom below the crystal."]}, "run_times": {"this_property": ["HSE06 single point with band energies (3 atoms, 7×7×7 k-mesh, bands at 4 k-points): 8 s on 16 vCPUs (AMD EPYC)."]}}